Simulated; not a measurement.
{"material": "amorphous Ta₀.₇Y₀.₃O₂.₂ on GaN", "family": "amorphous insulators on GaN and silicon carbide", "design": {"channel": "GaN", "host": "Ta", "guest": "Y", "share": 0.3, "nitrogen": 0}, "what": "one cell of amorphous Ta₀.₇Y₀.₃O₂.₂", "formula": "Ta21Y9O66", "method": "Quenched from the melt with the learned potential PET-MAD, which also gave the vibrations, and relaxed with its cell in r²SCAN (our DFT code). The gap with vibrations is from one snapshot, so its difference from the gap at rest is noisy. A gap is at Γ. It passes over one filled level for every 20 anions, and up to as many empty ones that are spread over fewer than ten atoms. The optical permittivity is from r²SCAN in VASP.", "check_against_measurements": {"summary": "Barriers for holes were compared with 18 photoemission values from three groups, mostly of simple oxides on GaN. A change of insulator within one group's values was 0.63 eV off, against 1.03 eV for predicting no change, but among the metal oxides alone it was hardly better than predicting no change. Barriers for electrons failed the same check (1.6 eV off, no better than no change), and oxynitrides, the interface's own dipole and the other properties are unchecked.", "properties": {"barrier for holes": {"bar": "missed, with an error in a change of 0.63 eV, where 0.5 was allowed and predicting no change gives 1.03", "least_change_taken_as_resolved": "0.65 eV"}}, "failed": {"barrier for electrons": "an error in a change of 1.63 eV, against a bar of 0.50 and 1.60 for predicting no change"}}, "known_limit": "Against 12 measured cases on GaN and SiC, ten of this method's conduction edges were within about 0.8 eV, as often high as low. MgO's was about 3 eV too low, and that of an oxide of Al and Ti 1.5 eV too high. So a change in the barrier for electrons between insulators was no better than predicting none.", "caveats": ["By our own rule, a cell is partly crystallised if its cations' strongest Bragg peak is over half a perfect crystal's. Glassy ones have 0.15 to 0.4 of it, and some lie between.", "The hybrid's gaps of these glasses can miss those of real films by about 2 eV either way. Silica's is 9.9 eV against a measured 8.9 (Afanas'ev and Stesmans, 2000), and MgO's barriers on GaN are 2.3 eV for holes and 0.1 for electrons, against a measured 1.2 and 2.8 (Supardan and colleagues, 2019)."], "quench_ps": 13.8, "partly_crystallised": false, "density_g_cm3": 6.426, "optical_permittivity_zz": 3.655, "gap_ev": {"r2scan": 4.092, "hse06": 5.148, "dielectric_dependent_pbe0": 6.133, "dielectric_dependent_pbe0_with_vibrations": 5.705}, "cations": {"Ta": {"anions_around": 5.333, "median_bond_angstrom": 1.961}, "Y": {"anions_around": 6.778, "median_bond_angstrom": 2.321}}, "largest_force_left_ev_angstrom": 0.034, "structure_from_learned_potential": {"lattice_angstrom": [[11.343, 0.0, 0.0], [0.0, 11.343, 0.0], [0.0, 0.0, 11.343]], "sites_fractional": [["Ta", 0.3602, 0.6208, 0.4931], ["O", 0.0374, 0.7785, 0.0123], ["Ta", 0.7038, 0.6516, 0.5186], ["O", 0.0964, 0.3298, 0.969], ["O", 0.3185, 0.7744, 0.464], ["O", 0.9366, 0.3476, 0.147], ["Ta", 0.7233, 0.4297, 0.77], ["Ta", 0.5347, 0.1819, 0.03], ["Ta", 0.1175, 0.1529, 0.6192], ["Ta", 0.0679, 0.0558, 0.2442], ["Ta", 0.4325, 0.5967, 0.7907], ["Y", 0.8995, 0.0273, 0.4572], ["Y", 0.2252, 0.7492, 0.2976], ["O", 0.534, 0.6097, 0.5174], ["O", 0.0554, 0.605, 0.709], ["O", 0.2729, 0.7191, 0.1053], ["O", 0.8109, 0.9581, 0.8551], ["O", 0.6595, 0.7145, 0.3606], ["Ta", 0.036, 0.1672, 0.9394], ["O", 0.0314, 0.6905, 0.2565], ["O", 0.8649, 0.7194, 0.8453], ["O", 0.2676, 0.1279, 0.7052], ["O", 0.678, 0.2362, 0.3237], ["O", 0.9538, 0.9947, 0.119], ["O", 0.0641, 0.4552, 0.2992], ["O", 0.2092, 0.7337, 0.8717], ["Ta", 0.0378, 0.7102, 0.8257], ["O", 0.6086, 0.07, 0.9207], ["O", 0.5884, 0.6248, 0.1138], ["Y", 0.569, 0.3332, 0.4736], ["O", 0.7314, 0.7599, 0.6353], ["O", 0.8538, 0.4154, 0.3884], ["O", 0.9966, 0.9164, 0.3255], ["O", 0.2161, 0.3068, 0.2814], ["O", 0.7453, 0.985, 0.341], ["Ta", 0.3482, 0.155, 0.2804], ["O", 0.8901, 0.4061, 0.7159], ["O", 0.6886, 0.2801, 0.8058], ["O", 0.7382, 0.279, 0.5702], ["O", 0.0707, 0.5626, 0.9288], ["Y", 0.7687, 0.9967, 0.0414], ["O", 0.396, 0.9511, 0.9463], ["O", 0.3343, 0.6178, 0.6625], ["O", 0.0781, 0.0146, 0.5556], ["Ta", 0.0968, 0.3463, 0.1487], ["O", 0.557, 0.4978, 0.758], ["O", 0.4359, 0.25, 0.3718], ["Ta", 0.8407, 0.8655, 0.7316], ["O", 0.6177, 0.3133, 0.0645], ["O", 0.3463, 0.4397, 0.4789], ["Y", 0.7465, 0.6712, 0.0109], ["O", 0.8214, 0.8067, 0.1299], ["O", 0.1949, 0.2534, 0.5129], ["O", 0.4938, 0.2635, 0.6478], ["O", 0.8804, 0.155, 0.9693], ["O", 0.1125, 0.0263, 0.9185], ["O", 0.9573, 0.2099, 0.5556], ["Ta", 0.2207, 0.6038, 0.0031], ["O", 0.1942, 0.4833, 0.1116], ["O", 0.7324, 0.5032, 0.5917], ["O", 0.8616, 0.6443, 0.4456], ["O", 0.1097, 0.1714, 0.1154], ["Ta", 0.9798, 0.8291, 0.1601], ["O", 0.4927, 0.7408, 0.8261], ["Y", 0.0787, 0.4249, 0.7837], ["Ta", 0.1865, 0.4063, 0.4272], ["O", 0.8241, 0.5591, 0.1941], ["O", 0.6099, 0.4636, 0.3177], ["Ta", 0.3656, 0.2544, 0.7476], ["O", 0.0515, 0.4247, 0.5339], ["O", 0.4314, 0.2302, 0.8946], ["Ta", 0.5627, 0.6134, 0.2716], ["O", 0.2023, 0.5855, 0.4199], ["Ta", 0.8838, 0.3589, 0.5475], ["Ta", 0.617, 0.081, 0.3374], ["O", 0.8079, 0.9908, 0.6237], ["O", 0.7536, 0.5027, 0.9089], ["Ta", 0.536, 0.9105, 0.8748], ["O", 0.9692, 0.1522, 0.325], ["O", 0.2705, 0.3863, 0.75], ["O", 0.6216, 0.0859, 0.1451], ["O", 0.651, 0.839, 0.9723], ["O", 0.4535, 0.0277, 0.2999], ["O", 0.4032, 0.634, 0.3076], ["Y", 0.2217, 0.8916, 0.9924], ["O", 0.0523, 0.2155, 0.7718], ["O", 0.5621, 0.9582, 0.7226], ["O", 0.2119, 0.0719, 0.3302], ["Y", 0.658, 0.1219, 0.683], ["Y", 0.7499, 0.3618, 0.201], ["Ta", 0.9289, 0.5611, 0.317], ["O", 0.3904, 0.1816, 0.1215], ["O", 0.3567, 0.5419, 0.9284], ["O", 0.1572, 0.9018, 0.1765], ["O", 0.0054, 0.8492, 0.7266], ["O", 0.5953, 0.1074, 0.4975]]}, "structure_after_r2scan": {"lattice_angstrom": [[11.254, 0.199, -0.054], [0.199, 11.537, 0.154], [-0.054, 0.154, 11.263]], "sites_fractional": [["Ta", 0.3597, 0.6128, 0.4927], ["O", 0.0311, 0.7846, 0.0059], ["Ta", 0.7049, 0.6531, 0.5162], ["O", 0.0927, 0.3255, 0.9687], ["O", 0.3129, 0.7647, 0.4652], ["O", 0.9365, 0.3477, 0.1497], ["Ta", 0.7267, 0.4352, 0.7782], ["Ta", 0.5326, 0.1894, 0.0301], ["Ta", 0.1234, 0.1548, 0.6239], ["Ta", 0.0745, 0.0467, 0.2439], ["Ta", 0.4342, 0.6094, 0.7959], ["Y", 0.9144, 0.0231, 0.4636], ["Y", 0.2183, 0.7453, 0.2991], ["O", 0.5356, 0.6043, 0.5105], ["O", 0.0442, 0.6018, 0.7087], ["O", 0.2638, 0.7069, 0.1053], ["O", 0.8037, 0.9607, 0.8532], ["O", 0.6553, 0.7137, 0.3552], ["Ta", 0.0345, 0.1644, 0.9409], ["O", 0.0268, 0.6881, 0.2528], ["O", 0.8565, 0.721, 0.846], ["O", 0.2744, 0.129, 0.7137], ["O", 0.6888, 0.24, 0.3235], ["O", 0.9494, 0.9949, 0.1238], ["O", 0.0679, 0.4532, 0.2961], ["O", 0.2048, 0.7243, 0.8676], ["Ta", 0.0305, 0.7062, 0.8233], ["O", 0.6008, 0.0755, 0.9218], ["O", 0.5835, 0.6299, 0.1107], ["Y", 0.5639, 0.3327, 0.47], ["O", 0.7265, 0.7642, 0.6275], ["O", 0.8549, 0.4191, 0.3889], ["O", 0.0098, 0.9096, 0.3294], ["O", 0.2151, 0.2969, 0.2838], ["O", 0.7542, 0.9901, 0.3519], ["Ta", 0.3526, 0.1503, 0.2793], ["O", 0.8914, 0.3985, 0.7198], ["O", 0.6854, 0.2893, 0.8102], ["O", 0.7379, 0.2862, 0.5716], ["O", 0.0657, 0.5633, 0.9336], ["Y", 0.7657, 0.9995, 0.039], ["O", 0.3877, 0.9545, 0.9411], ["O", 0.3374, 0.6121, 0.663], ["O", 0.09, 0.0163, 0.5684], ["Ta", 0.0977, 0.34, 0.148], ["O", 0.5652, 0.5165, 0.7648], ["O", 0.4451, 0.2498, 0.3558], ["Ta", 0.8282, 0.8679, 0.7298], ["O", 0.6094, 0.3192, 0.0662], ["O", 0.353, 0.4332, 0.4751], ["Y", 0.7458, 0.6737, 0.0142], ["O", 0.8195, 0.8098, 0.1292], ["O", 0.2047, 0.2492, 0.5136], ["O", 0.4942, 0.2676, 0.6486], ["O", 0.877, 0.1552, 0.9655], ["O", 0.1078, 0.0229, 0.918], ["O", 0.961, 0.2101, 0.5549], ["Ta", 0.2211, 0.5943, 0.0033], ["O", 0.1995, 0.4689, 0.1076], ["O", 0.7407, 0.5106, 0.5996], ["O", 0.8616, 0.6425, 0.4416], ["O", 0.1083, 0.1669, 0.115], ["Ta", 0.979, 0.8302, 0.1558], ["O", 0.4845, 0.7544, 0.8273], ["Y", 0.0743, 0.4242, 0.788], ["Ta", 0.1891, 0.4016, 0.4272], ["O", 0.8219, 0.5618, 0.1907], ["O", 0.6098, 0.4647, 0.3139], ["Ta", 0.3633, 0.259, 0.7457], ["O", 0.0542, 0.419, 0.5338], ["O", 0.4267, 0.2446, 0.8967], ["Ta", 0.5594, 0.6142, 0.2699], ["O", 0.2, 0.5788, 0.4217], ["Ta", 0.8834, 0.3582, 0.5496], ["Ta", 0.626, 0.0895, 0.3408], ["O", 0.8071, 0.9961, 0.6217], ["O", 0.7618, 0.5016, 0.9185], ["Ta", 0.5322, 0.917, 0.8745], ["O", 0.9787, 0.1433, 0.3275], ["O", 0.2602, 0.3855, 0.7415], ["O", 0.6266, 0.0942, 0.1476], ["O", 0.6459, 0.8439, 0.9766], ["O", 0.4658, 0.0285, 0.3065], ["O", 0.3982, 0.6324, 0.3057], ["Y", 0.2197, 0.8814, 0.9834], ["O", 0.0549, 0.2164, 0.7731], ["O", 0.5716, 0.9645, 0.7232], ["O", 0.2215, 0.0598, 0.3261], ["Y", 0.662, 0.1299, 0.6875], ["Y", 0.7464, 0.3665, 0.1967], ["Ta", 0.929, 0.5591, 0.3144], ["O", 0.387, 0.1746, 0.1183], ["O", 0.3613, 0.5389, 0.9277], ["O", 0.1588, 0.8964, 0.1685], ["O", 0.9937, 0.8443, 0.7207], ["O", 0.599, 0.12, 0.5003]]}, "run_times": ["r²SCAN and HSE06 on the channel's crystal in our DFT code (4 atoms): 11 s on 16 vCPUs (Intel Xeon).", "melt, quench and vibrations of the glass with PET-MAD, 6 runs (96 atoms): 1,650 to 1,811 s each on 4 vCPUs (AMD EPYC).", "r²SCAN relaxation of the glass in our DFT code, 6 runs (96 atoms): 253 to 549 s each on 16 vCPUs (AMD EPYC, Intel Xeon).", "levels of the glass in our DFT code, once with HSE06 and twice with dielectric-dependent PBE0, 6 runs (96 atoms): 205 to 773 s each on 16 vCPUs (AMD EPYC, Intel Xeon).", "melt and quench of the insulator on the channel with PET-MAD, 10 runs (273 atoms): 697 to 4,162 s each on 16 vCPUs (AMD EPYC, Intel Xeon).", "r²SCAN relaxation of the stack in our DFT code, 10 runs (363 atoms): 360 to 824 s each on 16 vCPUs (AMD EPYC, Intel Xeon)."]}